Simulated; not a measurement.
{"series": "A radical takes an atom from the surface (the surface: Si₀.₅Ge₀.₅(100)-(2×1), with one H on each dimer atom; the site: 1; the bond: to H; the atom's end groups: H; the atom's bonds to the solid: 3)", "what_changes": "the etchant", "about": "These values are gathered from the members' own records, and the series may have further members that aren't given here. A pair of members is compared in the methods that have both. The methods disagree on it if two put it in opposite orders, each by more than any stated margin, and it's otherwise too close to tell if one is within that margin. Signs are counted likewise. A percentage is null where the mean size is within the margin. Agreement between methods doesn't show that they're right.", "quantities": [{"quantity": "the largest rise on the whole way from the reactants to the products, any desorption included, in eV", "methods_and_checks": [{"for": ["Br", "F", "NF₂"], "about": "Plane-wave PAW DFT on slabs in VASP 6.6.1, with no zero-point terms. A learned potential proposed the structures, r²SCAN+rVV10 converged them, and any other method is a single point on those. For five abstractions of H from silanes and germane by H or Br atoms in the gas, whose measured activation energies are 0.03 to 0.22 eV, r²SCAN+rVV10 and HSE06-D3(BJ) gave no barrier, and CCSD(T) on r²SCAN+rVV10's paths was 67% too low, so all missed our mark. These checks, and any counts of repeated searches, are from calculations in our DFT code, another code. The quickest 26 of 28 steps that were searched afresh in both codes had the same sort of outcome, though in one a search found only a part of the path. Their r²SCAN+rVV10 barriers and other energies differed by a mean 0.018 eV (under 2%), and by at most 0.05 eV but for two reaction energies (0.13 and 0.28 eV), whose searches probably found different products. The other 2 weren't compared. RPBE has no dispersion term, so can put a state that dispersion binds, as it does a large adsorbed molecule, far too high. The methods' agreement is therefore also counted without it. A value “on a cluster” is a hybrid's on the slab, corrected to the named method on a cluster that is cut from it, and so isn't independent of that hybrid's."}, {"for": ["Cl", "O", "OH"], "about": "Plane-wave PAW DFT on slabs in VASP 6.6.1, with no zero-point terms. A learned potential proposed the structures, r²SCAN+rVV10 converged them, and any other method is a single point on those. For five abstractions of H from silanes and germane by H or Br atoms in the gas, whose measured activation energies are 0.03 to 0.22 eV, r²SCAN+rVV10 and HSE06-D3(BJ) gave no barrier, and CCSD(T) on r²SCAN+rVV10's paths was 67% too low, so all missed our mark. These checks, and any counts of repeated searches, are from calculations in our DFT code, another code. The quickest 26 of 28 steps that were searched afresh in both codes had the same sort of outcome, though in one a search found only a part of the path. Their r²SCAN+rVV10 barriers and other energies differed by a mean 0.018 eV (under 2%), and by at most 0.05 eV but for two reaction energies (0.13 and 0.28 eV), whose searches probably found different products. The other 2 weren't compared. RPBE has no dispersion term, so can put a state that dispersion binds, as it does a large adsorbed molecule, far too high. The methods' agreement is therefore also counted without it."}], "members": [{"member": "Br", "note": "No saddle was found. Its own record lists a doubt.", "r²SCAN+rVV10": 0.28, "CCSD(T) on a cluster": 0.19, "HSE06-D3(BJ)": 0.33, "rev-vdW-DF2": 0.3, "RPBE": 0.0, "ωB97M-V on a cluster": 0.19}, {"member": "Cl", "note": "No saddle was found. Its own record lists a doubt.", "r²SCAN+rVV10": 0.23, "HSE06-D3(BJ)": 0.26, "rev-vdW-DF2": 0.23, "RPBE": 0.0}, {"member": "F", "note": "No saddle was found. Its own record lists a doubt.", "r²SCAN+rVV10": 0.25, "CCSD(T) on a cluster": 0.15, "HSE06-D3(BJ)": 0.2, "rev-vdW-DF2": 0.21, "RPBE": 0.0, "ωB97M-V on a cluster": 0.17}, {"member": "NF₂", "note": "Its own record lists a doubt.", "r²SCAN+rVV10": 0.28, "CCSD(T) on a cluster": 0.56, "HSE06-D3(BJ)": 0.37, "rev-vdW-DF2": 0.25, "RPBE": 0.31, "ωB97M-V on a cluster": 0.53}, {"member": "O", "note": "Other bonds changed too, so its value isn't this step's."}, {"member": "OH", "note": "Its value was withheld."}], "agreement": {"margin": 0.03, "all methods but CCSD(T) on a cluster and RPBE and ωB97M-V on a cluster": {"on_each_member's_sign": {"agree": 4, "disagree": 0}, "on_each_pair's_order": {"agree": 1, "disagree": 1, "too_close_to_tell": 4}}, "all methods": {"on_each_member's_sign": {"agree": 1, "disagree": 0, "too_close_to_tell": 3}, "on_each_pair's_order": {"agree": 0, "disagree": 1, "too_close_to_tell": 5}}, "HSE06-D3(BJ) against r²SCAN+rVV10": {"on_each_member's_sign": {"agree": 4, "disagree": 0}, "on_each_pair's_order": {"agree": 2, "disagree": 0, "too_close_to_tell": 4}, "mean_difference": 0.03, "mean_absolute_difference_as_percent_of_the_mean_size": 21.2, "mean_absolute_difference_in_changes_between_members_as_percent_of_their_mean_size": 244.4}, "rev-vdW-DF2 against r²SCAN+rVV10": {"on_each_member's_sign": {"agree": 4, "disagree": 0}, "on_each_pair's_order": {"agree": 1, "disagree": 0, "too_close_to_tell": 5}, "mean_difference": -0.0125, "mean_absolute_difference_as_percent_of_the_mean_size": 8.7, "mean_absolute_difference_in_changes_between_members_as_percent_of_their_mean_size": 116.7}, "RPBE against r²SCAN+rVV10": {"on_each_member's_sign": {"agree": 1, "disagree": 0, "too_close_to_tell": 3}, "on_each_pair's_order": {"agree": 1, "disagree": 0, "too_close_to_tell": 5}, "mean_difference": -0.183, "mean_absolute_difference_as_percent_of_the_mean_size": 76.0, "mean_absolute_difference_in_changes_between_members_as_percent_of_their_mean_size": 527.8}, "CCSD(T) on a cluster against r²SCAN+rVV10": {"on_each_member's_sign": {"agree": 3, "disagree": 0}, "on_each_pair's_order": {"agree": 0, "disagree": 0, "too_close_to_tell": 3}, "mean_difference": 0.03, "mean_absolute_difference_as_percent_of_the_mean_size": 58.0, "mean_absolute_difference_in_changes_between_members_as_percent_of_their_mean_size": null}, "ωB97M-V on a cluster against r²SCAN+rVV10": {"on_each_member's_sign": {"agree": 3, "disagree": 0}, "on_each_pair's_order": {"agree": 0, "disagree": 0, "too_close_to_tell": 3}, "mean_difference": 0.0267, "mean_absolute_difference_as_percent_of_the_mean_size": 51.9, "mean_absolute_difference_in_changes_between_members_as_percent_of_their_mean_size": null}}}, {"quantity": "the reaction energy, in eV", "methods_and_checks": [{"for": ["Br", "F", "NF₂"], "about": "Plane-wave PAW DFT on slabs in VASP 6.6.1, with no zero-point terms. A learned potential proposed the structures, r²SCAN+rVV10 converged them, and any other method is a single point on those. For five abstractions of H from silanes and germane by H or Br atoms in the gas, whose measured activation energies are 0.03 to 0.22 eV, r²SCAN+rVV10 and HSE06-D3(BJ) gave no barrier, and CCSD(T) on r²SCAN+rVV10's paths was 67% too low, so all missed our mark. These checks, and any counts of repeated searches, are from calculations in our DFT code, another code. The quickest 26 of 28 steps that were searched afresh in both codes had the same sort of outcome, though in one a search found only a part of the path. Their r²SCAN+rVV10 barriers and other energies differed by a mean 0.018 eV (under 2%), and by at most 0.05 eV but for two reaction energies (0.13 and 0.28 eV), whose searches probably found different products. The other 2 weren't compared. RPBE has no dispersion term, so can put a state that dispersion binds, as it does a large adsorbed molecule, far too high. The methods' agreement is therefore also counted without it. A value “on a cluster” is a hybrid's on the slab, corrected to the named method on a cluster that is cut from it, and so isn't independent of that hybrid's."}, {"for": ["Cl", "O", "OH"], "about": "Plane-wave PAW DFT on slabs in VASP 6.6.1, with no zero-point terms. A learned potential proposed the structures, r²SCAN+rVV10 converged them, and any other method is a single point on those. For five abstractions of H from silanes and germane by H or Br atoms in the gas, whose measured activation energies are 0.03 to 0.22 eV, r²SCAN+rVV10 and HSE06-D3(BJ) gave no barrier, and CCSD(T) on r²SCAN+rVV10's paths was 67% too low, so all missed our mark. These checks, and any counts of repeated searches, are from calculations in our DFT code, another code. The quickest 26 of 28 steps that were searched afresh in both codes had the same sort of outcome, though in one a search found only a part of the path. Their r²SCAN+rVV10 barriers and other energies differed by a mean 0.018 eV (under 2%), and by at most 0.05 eV but for two reaction energies (0.13 and 0.28 eV), whose searches probably found different products. The other 2 weren't compared. RPBE has no dispersion term, so can put a state that dispersion binds, as it does a large adsorbed molecule, far too high. The methods' agreement is therefore also counted without it."}], "members": [{"member": "Br", "note": "Its own record lists a doubt.", "r²SCAN+rVV10": -0.83, "CCSD(T) on a cluster": -0.69, "HSE06-D3(BJ)": -0.81, "rev-vdW-DF2": -0.88, "RPBE": -0.89, "ωB97M-V on a cluster": -0.69}, {"member": "Cl", "note": "Its own record lists a doubt.", "r²SCAN+rVV10": -1.4, "HSE06-D3(BJ)": -1.41, "rev-vdW-DF2": -1.49, "RPBE": -1.51}, {"member": "F", "note": "Its own record lists a doubt.", "r²SCAN+rVV10": -2.8, "CCSD(T) on a cluster": -2.75, "HSE06-D3(BJ)": -2.79, "rev-vdW-DF2": -3.1, "RPBE": -2.97, "ωB97M-V on a cluster": -2.78}, {"member": "NF₂", "note": "Its own record lists a doubt.", "r²SCAN+rVV10": -0.06, "CCSD(T) on a cluster": -0.18, "HSE06-D3(BJ)": -0.16, "rev-vdW-DF2": -0.22, "RPBE": -0.19, "ωB97M-V on a cluster": -0.22}, {"member": "O", "note": "Its own record lists a doubt.", "r²SCAN+rVV10": -1.51, "HSE06-D3(BJ)": -1.43, "rev-vdW-DF2": -1.62, "RPBE": -1.61}, {"member": "OH", "note": "Its own record lists a doubt.", "r²SCAN+rVV10": -2.07, "HSE06-D3(BJ)": -2.11, "rev-vdW-DF2": -2.3, "RPBE": -2.22}], "agreement": {"margin": 0.03, "all methods but CCSD(T) on a cluster and RPBE and ωB97M-V on a cluster": {"on_each_member's_sign": {"agree": 6, "disagree": 0}, "on_each_pair's_order": {"agree": 14, "disagree": 0, "too_close_to_tell": 1}}, "all methods": {"on_each_member's_sign": {"agree": 6, "disagree": 0}, "on_each_pair's_order": {"agree": 14, "disagree": 0, "too_close_to_tell": 1}}, "HSE06-D3(BJ) against r²SCAN+rVV10": {"on_each_member's_sign": {"agree": 6, "disagree": 0}, "on_each_pair's_order": {"agree": 14, "disagree": 0, "too_close_to_tell": 1}, "mean_difference": -0.00667, "mean_absolute_difference_as_percent_of_the_mean_size": 3.0, "mean_absolute_difference_in_changes_between_members_as_percent_of_their_mean_size": 6.3}, "rev-vdW-DF2 against r²SCAN+rVV10": {"on_each_member's_sign": {"agree": 6, "disagree": 0}, "on_each_pair's_order": {"agree": 15, "disagree": 0}, "mean_difference": -0.157, "mean_absolute_difference_as_percent_of_the_mean_size": 10.8, "mean_absolute_difference_in_changes_between_members_as_percent_of_their_mean_size": 9.8}, "RPBE against r²SCAN+rVV10": {"on_each_member's_sign": {"agree": 6, "disagree": 0}, "on_each_pair's_order": {"agree": 15, "disagree": 0}, "mean_difference": -0.12, "mean_absolute_difference_as_percent_of_the_mean_size": 8.3, "mean_absolute_difference_in_changes_between_members_as_percent_of_their_mean_size": 4.1}, "CCSD(T) on a cluster against r²SCAN+rVV10": {"on_each_member's_sign": {"agree": 3, "disagree": 0}, "on_each_pair's_order": {"agree": 3, "disagree": 0}, "mean_difference": 0.0233, "mean_absolute_difference_as_percent_of_the_mean_size": 8.4, "mean_absolute_difference_in_changes_between_members_as_percent_of_their_mean_size": 9.5}, "ωB97M-V on a cluster against r²SCAN+rVV10": {"on_each_member's_sign": {"agree": 3, "disagree": 0}, "on_each_pair's_order": {"agree": 3, "disagree": 0}, "mean_difference": 0.0, "mean_absolute_difference_as_percent_of_the_mean_size": 8.7, "mean_absolute_difference_in_changes_between_members_as_percent_of_their_mean_size": 10.9}}}]}